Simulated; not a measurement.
{"formula": "WRu3", "space_group": "P-6m2", "property": "surface energy and work function", "of": {"face": "(0 0 0 1)", "terminations": ["Ru, with Ru at 2.12 Å and W at 4.35 Å beneath it as cut", "Ru, with W at 2.23 Å beneath it as cut"]}, "method": {"name": "r²SCAN on a slab", "program": "dft", "known_error": "In our r²SCAN tests, work functions were 0.2 eV too low on average and up to 0.7 (37 faces of 16 crystals), and five elements' mean surface energies within 21% of measurement; compounds' are untested."}, "notes": ["The surface stress is rough: in our test on one face of a metal, it went from 0.8 to 1.9 N/m with the mesh and the thickness.", "The cut breaks 46.2 Ru–Ru (2.65 Å) bonds per nm², for the two new faces together.", "The slab's two sides differ, so its energy and stress are their means, and any pair of numbers is in the order of the terminations.", "The slab is bare and stoichiometric. A learned potential (PET-OMat) chose its cut and starting positions, from which r²SCAN relaxed it, with its middle held. A reconstruction may have been missed, and no other thickness was tried.", "The values leave out spin–orbit coupling."], "caution": "The crystal's structure or ground state is in some doubt; see the notes after the results.", "structure": {"cell": {"a": 2.737, "c": 8.707}, "sites": [["W", "1a", 0, 0, 0], ["Ru", "1b", 0, 0, 0.5], ["Ru", "2h", "1/3", "2/3", 0.2563]], "relaxed_in": "r²SCAN", "starting_structure": "an ordered model of a disordered alloy, made by putting other elements into a structure from the Materials Project or the Crystallography Open Database and relaxing it with the learned potential PET-OMat", "slab": {"atoms": 8, "thickness_A": 17.4, "surface_cell": {"a": 2.74, "b": 2.74, "gamma": 120.0}}}, "values": {"mean_surface_energy_J_per_m2": 2.43, "work_function_eV": [4.77, 4.5], "mean_tensile_surface_stress_averaged_over_directions_N_per_m": 1.9, "outer_atoms_move_out_from_slab_middle_A": [{"Ru": -0.07}, {"Ru": -0.11}]}, "ground_state": {"method": "r²SCAN", "program": "dft", "energy_above_hull_meV_per_atom": 131, "magnetic_order": "none"}, "notes_on_the_results": {"notes": ["The remaining notes are on the crystal's structure and ground state.", "The crystal lies 131 meV per atom above another structure of this formula, one from the Materials Project in space group P6_3/mmc."]}, "run_times": {"this_property": ["The learned potential PET-OMat, first guess at the structure, which DFT may not use (4 atoms): 8 s on 4 vCPUs (AMD EPYC).", "The learned potential PET-OMat, screening and relaxations of candidate slabs, 3 runs (at most 112 atoms): from 31 s (1 face) to 2.1 min (14 faces) on 16 vCPUs, summing to 3.1 min.", "r²SCAN relaxation in a fixed cell (8 atoms, 196 k-points, cell with vacuum, 3 steps): 17 s on 4 vCPUs (AMD EPYC).", "r²SCAN relaxation in a fixed cell, 3 runs (28 atoms, cell with vacuum): from 40 s (70 k-points, 5 steps) to 1.9 min (56 k-points, 6 steps) on 16 vCPUs (AMD EPYC), summing to 4.4 min.", "r²SCAN single point, 4 runs: from 13 s (4 atoms, 3,200 k-points) to 76 s (4 atoms, 3,480 k-points) on 4 vCPUs (AMD EPYC), summing to 2.5 min.", "r²SCAN single point, 3 runs (28 atoms, cell with vacuum): from 52 s (140 k-points) to 2.8 min (120 k-points) on 16 vCPUs, summing to 6.0 min.", "Together these used 3.8 vCPU-hours.", "These runs were for 4 cuts of its faces together."]}}